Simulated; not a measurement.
{"formula": "RbAgCoBr5", "space_group": "C2/c", "property": "electric field gradients and quadrupole couplings", "method": {"name": "r²SCAN+U+rVV10 (U = 2.3 eV on Co)", "program": "dft", "known_error": "In our tests on 74 crystals, none a known magnet or with a U, 83 quadrupole couplings lay typically 10% from the measured ones, but small ones can be far off, and in four salts with nearly degenerate d orbitals Fe's Mössbauer splittings were mostly 1.6 to 3 times too large."}, "notes": ["The gradients are for atoms at rest. Vzz is the tensor's principal value of largest size. A coupling is the size of eQVzz/h, for the isotope's tabulated quadrupole moment Q (Stone, IAEA, INDC(NDS)-0833, 2021). A site's number counts its element's sites in the structure's order.", "The remaining notes are on the crystal's structure and ground state.", "In our tests on five chlorides and bromides, the gap in r²SCAN with a U was up to 1.5 eV too narrow.", "r²SCAN+U+rVV10 can choose the wrong magnetic order, or give one to a crystal that really has none."], "caution": "The crystal's structure or ground state is in some doubt; see the notes after the results.", "structure": {"cell": {"a": 9.487, "b": 12.063, "c": 9.362, "beta": 110.62}, "sites": [["Rb", "4e", 0, 0.3635, 0.25], ["Ag", "4a", 0, 0, 0], ["Co", "4e", 0, 0.6982, 0.25], ["Br", "4e", 0, 0.0806, 0.25], ["Br", "8f", 0.1252, 0.1926, 0.6112], ["Br", "8f", 0.1773, 0.4096, 0.9481]], "relaxed_in": "r²SCAN+U+rVV10 (U = 2.3 eV on Co)", "starting_structure": "a calculated one from the Alexandria database"}, "values": {"sites": {"Rb": {"Vzz_1e21_V_per_m2": 2.53, "asymmetry": 0.2, "isotope": "87Rb", "quadrupole_coupling_size_MHz": 8.16, "highest_NQR_line_MHz": 4.11}, "Ag": {"Vzz_1e21_V_per_m2": -4.19, "asymmetry": 0.6}, "Co": {"Vzz_1e21_V_per_m2": -2.18, "asymmetry": 0.06, "isotope": "59Co", "quadrupole_coupling_size_MHz": 22.1, "highest_NQR_line_MHz": 4.74}, "Br1": {"Vzz_1e21_V_per_m2": 50.4, "asymmetry": 0.3, "Vzz_axis": "along c", "isotope": "79Br", "quadrupole_coupling_size_MHz": 376, "highest_NQR_line_MHz": 191}, "Br2": {"Vzz_1e21_V_per_m2": 27.2, "asymmetry": 0.75, "isotope": "79Br", "quadrupole_coupling_size_MHz": 203, "highest_NQR_line_MHz": 111}, "Br3": {"Vzz_1e21_V_per_m2": 20.6, "asymmetry": 0.3, "Vzz_axis": "towards a neighbouring Co", "isotope": "79Br", "quadrupole_coupling_size_MHz": 154, "highest_NQR_line_MHz": 78.2}}}, "ground_state": {"method": "r²SCAN+U+rVV10", "program": "dft", "energy_above_hull_meV_per_atom": 59, "magnetic_order": "antiferromagnetic"}, "notes_on_the_results": {"notes": ["By Löwdin's projections, Br1's p orbital along the axis of Vzz holds 1.54 electrons, and the two across it 1.94 each on average; Br2's p orbital along the axis of Vzz holds 1.69 electrons, and the two across it 1.90 each on average; Br3's p orbital along the axis of Vzz holds 1.76 electrons, and the two across it 1.93 each on average. These counts move charge from anions to cations, so they compare only between sites with like neighbours, and to about 0.03 electron. In our tests such counts followed large changes of a gradient, but not always those of about 10%.", "The gradients are those of the magnetic state, whose order, uneven filling of the orbitals or slight distortion can give a site a gradient or an asymmetry that the structure's symmetry forbids. Where it makes a site's atoms differ, the largest is given. Vzz runs from +26.0 to +27.2 at Br2. An NQR line leaves out the hyperfine field of that order, which would split it.", "The remaining notes are on the crystal's structure and ground state.", "The electrons with a U may settle in several states, and this is the lowest that a search found in this cell."]}, "run_times": {"this_property": ["r²SCAN+U+rVV10 single point with electric field gradients (32 atoms, 96 k-points, spin-polarised): 5.7 min on 16 vCPUs (Intel Xeon).", "r²SCAN+U+rVV10 single point (32 atoms, 96 k-points, spin-polarised): 10 min on 16 vCPUs (Intel Xeon).", "Together these used 4.2 vCPU-hours."]}}